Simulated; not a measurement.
{"formula": "Ag2Ga2Bi", "space_group": "P4/mbm", "property": "electric field gradients and quadrupole couplings", "method": {"name": "r²SCAN", "program": "dft", "known_error": "In our tests on 74 crystals, 83 quadrupole couplings of various elements lay typically 10% from the measured ones, and within 25% four times in five, though small ones can be far off."}, "notes": ["The gradients are for atoms at rest. Vzz is the tensor's principal value of largest size. A coupling is the size of eQVzz/h, for the isotope's tabulated quadrupole moment Q (Stone, IAEA, INDC(NDS)-0833, 2021, and for Bi arXiv:2503.19488). The gradients are calculated with harder PAW data than usual, which can change the gradients at elements other than Bi by about a tenth.", "Spin–orbit coupling is left out, which can move the gradients at and beside Bi. In our tests it moved some heavy elements' by next to nothing, and Bi's in Bi₂Se₃ by over half."], "caution": "Some of these results are doubtful; see the notes after them.", "values": {"sites": {"Ag": {"Vzz_1e21_V_per_m2": -1.47, "asymmetry": 0.78}, "Ga": {"Vzz_1e21_V_per_m2": 5.0, "asymmetry": 0.98, "isotope": "69Ga", "quadrupole_coupling_size_MHz": 20.7, "highest_NQR_line_MHz": 11.9}, "Bi": {"Vzz_1e21_V_per_m2": -7.94, "asymmetry": 0.0, "Vzz_axis": "along c (towards a neighbouring Bi)", "isotope": "209Bi", "quadrupole_coupling_size_MHz": 81.0, "highest_NQR_line_MHz": 13.5}}}, "structure": {"cell": {"a": 7.994, "c": 3.222}, "sites": [["Ag", "4g", 0.1282, 0.6282, 0], ["Ga", "4h", 0.3319, 0.8319, 0.5], ["Bi", "2a", 0, 0, 0]], "relaxed_in": "r²SCAN", "starting_structure": "a calculated one from the Alexandria database"}, "ground_state": {"method": "r²SCAN", "program": "dft", "energy_above_hull_meV_per_atom": 187, "magnetic_order": "none"}, "notes_on_the_results": {"notes": ["At Bi, a coarser mesh of k-points changes the gradient by 19%.", "By Löwdin's projections, Bi's p orbital along the axis of Vzz holds 0.98 electrons, and the two across it 1.02 each on average. These counts move charge from anions to cations, so they compare only between sites with like neighbours, and to about 0.03 electron. In our tests an imbalance of under 0.2 electron followed the gradient poorly.", "At Ag and Ga, a coarser mesh of k-points may change the gradient by up to a quarter, or by 0.04 × 10²¹ V/m² where it is small.", "Where the asymmetry is near 1, Vzz's sign and axis say little."]}, "run_times": {"this_property": ["r²SCAN single point with electric field gradients, 2 runs (10 atoms, 800 eV cutoff): 46 s (980 k-points) and 98 s (1,920 k-points) on 16 vCPUs (Intel Xeon).", "r²SCAN single point (10 atoms, 396 k-points): 45 s on 4 vCPUs (Intel Xeon).", "Together these used 41 vCPU-minutes."]}}